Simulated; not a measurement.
{"formula": "KAuI2Br2", "space_group": "P2_1/c", "property": "relaxed structure and formation energy", "method": {"name": "r²SCAN+rVV10", "program": "dft"}, "notes": ["A learned potential took the relaxation's first steps, and DFT finished it. No distortion of lower symmetry was looked for, except any that an order of spins or orbitals brings, so the crystal may be unstable against one.", "The values with spin–orbit coupling rest on a further run, with no atom moved. All the others leave it out.", "The hull is built from a list of measured and predicted phases of these elements, in the same method. Most of those were relaxed by a learned potential and then loosely by DFT, which in a few left the potential's cell as it was.", "In our tests the cohesive energies of 22 transition metals missed by 0.4 eV per atom on average, and a compound carries its elements' errors in proportion.", "The formation energy is relative to bcc K, fcc Au, solid I₂ and solid Br₂.", "Our list of phases has no other structure of this formula, so none was compared.", "In our tests on compounds of Rh, Ir, Pd, Pt or Au with oxygen or a halogen, the gap in r²SCAN+rVV10 was typically 30 to 50% narrower than HSE06's, which may itself be too wide.", "With spin–orbit coupling a gap in r²SCAN+rVV10 is usually too narrow, so it needn't be nearer the real one than the gap without."], "structure": {"cell": {"a": 7.205, "b": 6.463, "c": 10.137, "beta": 118.6}, "sites": [["K", "2a", 0, 0, 0], ["Au", "2d", 0.5, 0, 0.5], ["I", "4e", 0.4539, 0.1791, 0.8225], ["Br", "4e", 0.1146, 0.553, 0.8674]], "relaxed_in": "r²SCAN+rVV10", "before_relaxation": {"source": "a calculated one, made by putting other elements into a structure from the Materials Project or the Crystallography Open Database and relaxing it with the learned potential PET-OMat", "space_group": "P2_1/c", "cell": {"a": 7.77, "b": 6.447, "c": 10.999, "beta": 122.36}, "sites": [["K", "2a", 0, 0, 0], ["Au", "2d", 0.5, 0, 0.5], ["I", "4e", 0.4575, 0.1893, 0.8244], ["Br", "4e", 0.1245, 0.533, 0.8718]]}}, "values": {"formation_energy_eV_per_atom": -0.731, "energy_above_hull_meV_per_atom": 9, "cohesive_energy_eV_per_atom": 2.5, "band_gap_eV": 1.15, "gap_is_direct": false, "least_direct_gap_eV": 1.21, "density_g_per_cm3": 5.21, "volume_Å3_per_atom": 34.54, "magnetic_order": "none", "formation_energy_with_spin_orbit_eV_per_atom": -0.728, "band_gap_with_spin_orbit_eV": 1.02, "least_direct_gap_with_spin_orbit_eV": 1.11, "dimensions_of_bonding": 3, "is_polar": false, "nearest_neighbours_Å": {"Au–Br": 2.46, "Au–I": 2.66, "K–Br": 3.42}, "neighbours": {"K": "6 Br (2 at 3.42, 2 at 3.45 and 2 at 4.04 Å) and 4 I (2 at 3.64 and 2 at 3.93 Å) [2 more I at 4.57 Å]", "Au": "2 Br at 2.46 Å and 4 I (2 at 2.66 and 2 at 3.63 Å) [AuBr₂I₂ square]", "I": "2 Au at 2.66 and 3.63 Å and 2 K at 3.64 and 3.93 Å", "Br": "1 Au at 2.46 Å and 3 K (1 at 3.42, 1 at 3.45 and 1 at 4.04 Å)"}, "lowest_mixture_of_other_formulas": [{"formula": "AuI3", "space_group": "P2_1/c", "share_of_atoms": 0.444, "formation_energy_eV_per_atom": -0.049, "structure_is_by_analogy": true}, {"formula": "KAuBr4", "space_group": "P2_1/c", "share_of_atoms": 0.333, "formation_energy_eV_per_atom": -0.835, "structure_is_from": "the Materials Project"}, {"formula": "KBr", "space_group": "Fm-3m", "share_of_atoms": 0.222, "formation_energy_eV_per_atom": -1.979, "structure_is_from": "the Materials Project"}], "energy_above_that_mixture_meV_per_atom": 9}, "notes_on_the_results": {"notes": ["Through its 4 I and 2 Br, Au shares corners with 4 Au (Au–I–Au 145°). That count leaves out K.", "No moments survive from a start with parallel spins.", "The band gap is indirect, from a point near k = (0, 0.37, 0.35) to Γ. The least direct gap lies at a point near k = (0.08, 0.37, −0.28). Here k is in the reciprocal axes of the conventional cell."], "on_the_method": {"known_error": "On compounds with a large volume per atom in our tests, it missed measured formation enthalpies by 0.06 eV per atom and volumes by 1.7% on average. Its competing phases and elements may have used any of our builds. Put on one zero, their energies agreed within 0.13 meV per atom in nine of ten, but about one magnetic run in fifty ended in another state."}}, "run_times": {"relaxation_and_ground_state": ["The learned potential PET-MAD, first guess at the structure, which DFT may not use (12 atoms): 11 s on 4 vCPUs (AMD EPYC).", "r²SCAN+rVV10 single point, 2 runs (12 atoms): 13 s (18 k-points) and 25 s (24 k-points, spin-polarised) on 4 vCPUs (Intel Xeon).", "r²SCAN+rVV10 single point (12 atoms, 90 k-points): 6 s on 16 vCPUs (AMD EPYC).", "r²SCAN+rVV10 relaxation (12 atoms, 24 k-points, 9 steps): 16 s on 16 vCPUs (Intel Xeon).", "r²SCAN+rVV10 single point with band energies, 2 runs (12 atoms, 24 k-points): 7 s (bands at 85 k-points) and 9 s (bands at 58 k-points) on 16 vCPUs (AMD EPYC).", "r²SCAN+rVV10 single point with band energies (12 atoms, 24 k-points, bands at 15 k-points): 28 s on 4 vCPUs (Intel Xeon).", "r²SCAN+rVV10+SOC single point with band energies, 2 runs (12 atoms, 18 k-points): 17 s (with a search for the band edges over many further k-points) and 20 s (bands at 16 k-points) on 16 vCPUs (Intel Xeon).", "Together these used 25 vCPU-minutes."]}}